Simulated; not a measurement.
{"formula": "Y6MgZn5", "space_group": "Immm", "property": "relaxed structure and formation energy", "method": {"name": "r²SCAN", "program": "dft", "known_error": "On alloys and other crystals with few anions or none in our tests, it missed measured formation enthalpies by 0.05 eV per atom and volumes by 1.5% on average. Its competing phases and elements may have used any of our builds. Put on one zero, their energies agreed within 0.13 meV per atom in nine of ten, but about one magnetic run in fifty ended in another state."}, "notes": ["A learned potential took the relaxation's first steps, and DFT finished it. No distortion of lower symmetry was looked for, except any that an order of spins or orbitals brings, so the crystal may be unstable against one.", "The hull is built from a list of measured and predicted phases of these elements, in the same method. Most of those were relaxed by a learned potential and then loosely by DFT, which in a few left the potential's cell as it was.", "In our tests the cohesive energies of 22 transition metals missed by 0.4 eV per atom on average, and a compound carries its elements' errors in proportion.", "The states at the Fermi level are averaged over about 0.1 eV.", "A label such as Y1 counts that element's sites, in the structure's order.", "The formation energy is relative to hcp Y (ferromagnetic in r²SCAN, unlike the real metal; the moments lower that metal by about 40 meV per Y atom), hcp Mg and hcp Zn.", "Our list of phases has no other structure of this formula, so none was compared."], "structure": {"cell": {"a": 5.085, "b": 7.204, "c": 15.288}, "sites": [["Y", "4g", 0, 0.2627, 0], ["Y", "8l", 0, 0.2442, 0.3286], ["Mg", "2b", 0, 0.5, 0.5], ["Zn", "2c", 0.5, 0.5, 0], ["Zn", "4i", 0, 0, 0.1558], ["Zn", "4j", 0.5, 0, 0.3346]], "relaxed_in": "r²SCAN", "before_relaxation": {"source": "a calculated one from the Alexandria database", "space_group": "Immm", "cell": {"a": 5.096, "b": 7.269, "c": 15.289}, "sites": [["Y", "4g", 0, 0.2615, 0], ["Y", "8l", 0, 0.2447, 0.3291], ["Mg", "2b", 0, 0.5, 0.5], ["Zn", "2c", 0.5, 0.5, 0], ["Zn", "4i", 0, 0, 0.1571], ["Zn", "4j", 0.5, 0, 0.334]]}}, "values": {"formation_energy_eV_per_atom": -0.331, "energy_above_hull_meV_per_atom": 9, "cohesive_energy_eV_per_atom": 3.15, "band_gap_eV": 0.0, "states_at_fermi_level_per_eV_per_atom": 0.87, "unenhanced_sommerfeld_coefficient_mJ_per_K2_per_mol_of_atoms": 2.04, "density_g_per_cm3": 5.25, "volume_Å3_per_atom": 23.33, "magnetic_order": "none", "dimensions_of_bonding": 3, "is_polar": false, "nearest_neighbours_Å": {"Y–Zn": 3.04, "Y–Mg": 3.17}, "neighbours": {"Y1": "6 Zn (2 at 3.04, 2 at 3.05 and 2 at 3.06 Å), 2 Mg at 3.17 Å and 5 Y (1 at 3.42 and 4 at 3.65 Å)", "Y2": "7 Zn at 3.09 to 3.17 Å, 1 Mg at 3.20 Å and 6 Y at 3.50 to 3.69 Å", "Mg": "8 Y (4 at 3.17 and 4 at 3.20 Å) and 4 Zn at 3.48 Å", "Zn1": "8 Y (4 at 3.06 and 4 at 3.16 Å)", "Zn2": "8 Y (2 at 3.04, 4 at 3.15 and 2 at 3.17 Å) and 2 Mg at 3.48 Å", "Zn3": "8 Y (2 at 3.05, 4 at 3.09 and 2 at 3.10 Å) [cube]"}, "shortest_distances_of_other_pairs_Å": {"Zn–Zn": 3.59}, "lowest_mixture_of_other_formulas": [{"formula": "YZn", "space_group": "Pm-3m", "share_of_atoms": 0.5, "formation_energy_eV_per_atom": -0.385, "structure_is_from": "the Materials Project"}, {"formula": "Y2Zn", "space_group": "Pnma", "share_of_atoms": 0.25, "formation_energy_eV_per_atom": -0.273, "structure_is_from": "OQMD"}, {"formula": "YMgZn", "space_group": "P-62m", "share_of_atoms": 0.25, "formation_energy_eV_per_atom": -0.317, "structure_is_from": "the Materials Project"}], "energy_above_that_mixture_meV_per_atom": 9}, "notes_on_the_results": {"notes": ["The relaxed crystal is itself among the listed phases, one from Alexandria.", "No lower state came from starting with parallel or opposed spins."]}, "run_times": {"relaxation_and_ground_state": ["The learned potential PET-MAD, first guess at the structure, which DFT may not use (12 atoms): 16 s on 4 vCPUs (AMD EPYC).", "r²SCAN single point, 12 runs (12 atoms): from 14 s (135 k-points, light settings) to 47 s (135 k-points, spin-polarised, light settings) on 4 vCPUs (AMD EPYC), summing to 6.8 min.", "r²SCAN single point, 5 runs: from 11 s (12 atoms, 320 k-points) to 18 s (24 atoms, 64 k-points, spin-polarised, light settings) on 16 vCPUs (AMD EPYC), summing to 76 s.", "r²SCAN relaxation (12 atoms, 135 k-points, 4 steps): 10 s on 16 vCPUs (AMD EPYC).", "r²SCAN single point with band energies (12 atoms, 160 k-points, bands at 162 k-points): 19 s on 16 vCPUs (AMD EPYC).", "Together these used 56 vCPU-minutes."]}}